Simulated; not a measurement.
{"formula": "NaCeSeS", "space_group": "R3m", "property": "effective masses", "method": {"name": "r²SCAN+rVV10 without spin–orbit coupling or phonons, as the bare bands' conductivity masses, averaged over each edge's carriers at 300 K", "program": "The DFT code and BoltzTraP2 26.3.1"}, "notes": ["A carrier's mass is the harmonic mean over directions.", "The distance to the next band is the least at one k-point, among the states within 0.1 eV of the edge.", "A density-of-states mass is that of one band with both spins which would hold as many carriers.", "The moments are held in their order, which a real crystal may have lost at 300 K. Another order, even of nearly the same energy, can halve or double a heavy mass.", "Values are capped at 50 mₑ. A heavier mass is only rough, and the interpolation's noise can make it far too light.", "Coordinates of k are in the reciprocal axes of the conventional cell.", "The remaining notes are on the crystal's structure and ground state.", "r²SCAN leaves the 4f electron of trivalent Ce at the Fermi level, which can make an insulator a metal. A partly filled 4f shell has several states in r²SCAN, and a calculation can end in one that is up to 0.1 eV per atom above the lowest.", "r²SCAN+rVV10 can choose the wrong magnetic order, or give one to a crystal that really has none."], "caution": "Some of these results are doubtful; see the notes after them.", "structure": {"cell": {"a": 4.226, "c": 20.095}, "sites": [["Na", "3a", 0, 0, 0], ["Ce", "3a", 0, 0, 0.4944], ["Se", "3a", 0, 0, 0.2455], ["S", "3a", 0, 0, 0.7531]], "relaxed_in": "r²SCAN+rVV10", "starting_structure": "a calculated one from the Alexandria database"}, "values": {"electron_mass_mₑ": 4.2, "electron_masses_by_direction_mₑ": {"in the ab plane": 4.9, "along c": 3.3}, "electron_density_of_states_mass_mₑ": 4.2, "effective_density_of_conduction_states_at_300_K_per_cm3": 2.2e+20, "conduction_bottom_at": "zone-boundary point k = (0, 0.5, 1)", "distance_to_the_next_conduction_band_of_its_spin_eV": 0.05, "distance_to_the_conduction_bottom_of_the_other_spin_eV": 0.2, "hole_mass_mₑ": 32, "hole_masses_by_direction_mₑ": {"in the ab plane": 22, "along c": "over 50"}, "hole_density_of_states_mass_mₑ": 22, "effective_density_of_valence_states_at_300_K_per_cm3": 2.6e+21, "valence_top_at": "near k = (0.33, 0.32, 0.11)", "distance_to_the_next_valence_band_of_its_spin_eV": 1.83, "distance_to_the_valence_top_of_the_other_spin_eV": 1.79}, "ground_state": {"method": "r²SCAN+rVV10", "program": "dft", "energy_above_hull_meV_per_atom": 4, "magnetic_order": "ferromagnetic", "kind_of_order_is_decided_in_this_method": false}, "notes_on_the_results": {"notes": ["Holes, whose edge lies at a point near k = (0.33, 0.32, 0.11): 21.6 mₑ in the ab plane and 420 along c, with a harmonic mean of 31.6. Their density-of-states mass, that of one band with both spins which would hold as many carriers as all their valleys do, is 22.2 mₑ. At the edge's own wavevector, the next band of its spin lies 2.33 eV lower. Among the states within 0.1 eV of the edge, that vertical distance falls to about 1.83 eV. The other spin's edge lies about 1.79 eV lower.", "The gap of these bands, 0.80 eV, is well under HSE06's, 2.93, so their edges may be other states than the real ones, or have other shapes.", "The conduction band may be cerium's 4f, which r²SCAN misplaces.", "The remaining notes are on the crystal's structure and ground state.", "The magnetic order is undecided, since the lowest states are too close to rank with confidence.", "The gap depends on the order: in r²SCAN+rVV10 and on the same k-points, another state, with opposed spins and no net moment, has a gap that is 0.11 eV wider.", "Beside the open 4f shell of trivalent Ce, the gap in r²SCAN+rVV10 usually opens at the 4f levels, and one of this size was typically a third of HSE06's in our tests."], "on_the_method": {"known_error": "We have no test on magnets or on bands as narrow as its electrons' and holes', whose masses depend strongly on the functional, and whose real carriers often hop as small polarons."}}, "run_times": {"this_property": ["r²SCAN+rVV10 single point with band energies, 3 runs (4 atoms, 512 k-points, spin-polarised): from 31 s (bands at 1 k-point) to 41 s (bands at 58 k-points) on 4 vCPUs (AMD EPYC), summing to 1.8 min.", "r²SCAN+rVV10 single point with band energies, 3 runs (4 atoms, 512 k-points, spin-polarised): from 28 s (bands at 201 k-points) to 37 s (bands at 320 k-points) on 16 vCPUs (Intel Xeon), summing to 94 s.", "BoltzTraP2, band interpolation and Boltzmann transport (4 atoms, 6 bands, 336 irreducible k-points): 7 s on 4 vCPUs (AMD EPYC).", "Together these used 33 vCPU-minutes."]}}